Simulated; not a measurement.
{"step": "Co(CO)3(NO)* → Co(CO)2(NO)* + CO*", "covered_by": "Co*, 16 in the cell, or 17.6 a nm²", "face": "CoAl(110)", "about": "Part of a network of reactions for the thermal atomic layer deposition of CoAl on itself. The slab was cut from the crystal at rev-vdW-DF2's lattice (a = 2.839 Å), and is 6.2 Å thick, with its lowest 50% of atoms held and Al and Co outermost. It's the face that NiAl and RhAl have lowest in rev-vdW-DF2, and its surface energy is 5% above that of CoAl's own lowest, (210), at the middle of the film's range of chemical potentials. In rev-vdW-DF2's tests of this slab with Cl, CO and an adatom, a finer k-mesh than the energies' moved an energy of adsorption by up to 0.02 eV (0.8%), a wider cell (where the site was the same) by 0.006 eV (0.3%), and more held layers by 0.04 eV (1.9%), where the percentages are of those energies' mean size. The clean slab has no moment in rev-vdW-DF2, but r²SCAN+rVV10 has a magnetic state that is 41 meV an atom lower, which isn't used.", "method": "Plane-wave PAW DFT in our DFT code. rev-vdW-DF2 made the structures and vibrations, from starts that learned potentials proposed, and r²SCAN+rVV10, optB88-vdW and RPBE are single points on those structures. optB88-vdW is close kin to rev-vdW-DF2, so their agreement shows little. RPBE has no dispersion, so it binds large fragments too weakly, to the slab and to each other. A star marks what is adsorbed. Energies are electronic, with no zero-point energy unless they say so. PET-MAD ran with D3 dispersion. The slab is Al32Co32, with its lowest 32 atoms held, in a cell of 0.91 nm² by 25 Å, with a dipole correction. Its k-mesh is 2×2 shifted for structures and 3×3 shifted for energies, which are extrapolated from a Gaussian smearing of 0.2 eV. Each energy had a search for lower electronic states. rev-vdW-DF2's also tested for a magnet, and the other methods have spin only where it found one. In a bond or a structure the slab's atoms are marked (s) and the layer's (l), and z is from the slab's highest atom under the layer alone. Atoms count as bonded within 1.22 times the sum of their covalent radii plus 0.1 Å, and hollows of different stacking aren't told apart. Wavenumbers are with the slab held still, so by the reduced mass the stretch of a bond to one of its atoms is too low, by up to about half where that atom is much the lighter. The layer is held still too, so the stretch of a heavy atom's bond to one of its light atoms can be several times too low. The layer serves as the surface. Its atoms stay near their places in the lowest arrangement found in which all touch the slab, and none of the slab's moves by over about 1.8 Å. Each energy is taken against that layer alone. Whatever the equation names is added to the whole layer. Whether such a layer would form, or last at a process's temperature, isn't tested here. Each reactant and product is at its lowest found, in a cell of its own with the whole layer.", "the_layer_alone_in_rev-vdW-DF2": {"copies_by_their_bonds": {"Co to 2 Al and 2 Co": 16}, "contacts_of_bonding_length_between_copies": {"Co–Co": 32}}, "search": "The learned potential PET-MAD began 18 scans and 40 guesses with the bonds half made, and refined the lowest. DFT tried 4 of its lowest paths, and a lower one may exist. Moves between sites are taken to be faster than the step.", "known_errors": ["Against 15 barriers of small molecules on Ru, Rh, Ir and NiAl, derived from measurements (three are those of functionals that match molecular beams, one of them RPBE), the mean absolute error was 0.41 eV (46% of the mean size) in rev-vdW-DF2, 0.50 (55%) in r²SCAN+rVV10, 0.35 (39%) in optB88-vdW and 0.16 (18%) in RPBE. On average rev-vdW-DF2 put the 7 from the gas 0.56 eV (77%) too low, the 5 splittings on the surface 0.29 eV (31%) too low and the 3 recombinations 0.28 eV (22%) too high. In rev-vdW-DF2, 29 differences between them of over 0.2 eV (0.87 on average) were 58% off, and 86% had the right sign. So rev-vdW-DF2 missed our pass mark (0.2 eV and 25%, with differences under 50% off and 85% right in sign). RPBE met it. Trends between faces are barely tested. No measured case had a halogen, a precursor or a large ligand, or was on Mo or a silicide.", "In all 26 whole reactions that were checked against tabulated enthalpies (of metal halides, carbonyls and RuO₄), all four methods put the way from the gaseous precursor to the film too far uphill, by a mean 1.6 to 1.9 eV a molecule (47% to 57% of the mean size). Their spread doesn't show this error, and how it's shared among the steps is unknown.", "That check is of clean faces. Among spectators only two values were checked, water's binding among O on Ru and CO's barrier to burning among O on Rh (with 0.44 of a layer, against the measured 0.5), and the mean absolute error was 0.18 eV (20% of the mean size) in rev-vdW-DF2, 0.33 (37%) in r²SCAN+rVV10, 0.18 (21%) in optB88-vdW and 0.27 (30%) in RPBE. These are too few for a pass.", "A lower arrangement may exist. A fragment that is no step's reactant has seldom had such a start.", "Of 161 random states and tops on covered faces, a search twice as long from another seed found one lower by over 0.1 eV for 29 (18%), by 1.12 eV at most, and only a higher one for 25. It found one for 1 of the 2 that had none.", "In 14 random cases with no spin in the narrower cells, VASP's r²SCAN+rVV10 gave the saddles' heights over their two ends within 0.008 eV of this program's on average (1.0% of their mean size), and 0.04 eV at worst."], "outcome": "On the lowest proposed path DFT couldn't converge this step's saddle, so the barrier is only an estimate, which may be too high or too low. The top is no stationary point: DFT relaxed it with its reacting coordinates held where PET-MAD's path was highest, and with springs on any other bond within the adsorbate that was about to part. ", "top_above_the_free_molecule_eV": {"clean": {"r²SCAN+rVV10": -3.12, "optB88-vdW": -2.65, "RPBE": -1.1}}, "in_rev-vdW-DF2": {"apart": {"Co(CO)3(NO)*": "Co to 4 Co; C to 3 Co (×2); O to 1 Co; O to 2 Co (×2); N to 2 Co"}, "at_the_top": {"bonds_to_the_slab_Å": {"Co1–Co(l)": [2.35, 2.41, 2.56, 2.58], "C2–Co(l)": [1.84, 1.85, 2.17], "O3–Co(l)": [2.07, 2.11], "C6–Co(l)": [1.86, 1.98, 2.22], "O7–Co(l)": [2.05, 2.15], "N8–Co(l)": [1.8, 1.86], "O9–Co(l)": [2.01, 2.02]}, "own_bonds_Å": {"Co1–C2": 2.3, "C2–O3": 1.28, "Co1–C4": 1.76, "C4–O5": 1.15, "Co1–C6": 1.91, "C6–O7": 1.28, "Co1–N8": 1.86, "N8–O9": 1.37}, "bader_charge_e": -2.22, "bader_charges_e": {"Co1": 0.6, "C2": 0.27, "O3": -1.07, "C4": 0.92, "O5": -1.09, "C6": 0.28, "O7": -1.07, "N8": -0.46, "O9": -0.6}, "work_function_eV": {"the_layer_alone": 5.24, "with_it": 5.72}, "moment_of_the_cell_μB": {"the_layer_alone": 33.8, "with_it": 28.14}, "wavenumbers_cm-1": "75i 45 52 148 183 197 203 235 262 269 283 320 347 374 387 403 410 452 470 478 511 525 582 882 1293 1303 2022", "structure_Å": "Co1 0.00 0.00 3.70; C2 -2.16 -0.38 2.99; O3 -3.29 -0.28 3.59; C4 -0.25 -0.26 5.42; O5 -0.41 -0.44 6.55; C6 -0.34 1.79 3.15; O7 -0.75 2.92 3.59; N8 1.77 -0.20 3.14; O9 3.09 -0.14 3.48; Co(l) -1.14 -1.65 2.12; Co(l) -1.34 0.86 1.89; Co(l) 1.26 -1.50 2.02; Co(l) 1.16 1.16 2.02; Co(l) -3.62 -1.65 2.01; Co(l) -3.87 0.96 2.04; Co(l) 0.33 3.54 1.95; Co(l) -2.22 3.32 2.07; Co(l) 3.83 -1.47 2.15; Co(l) 3.64 1.10 2.00"}}, "notes": ["Past the top further bonds part, to give CoON(CO)* + 2 CO*, so the path doesn't end at the equation's products."], "doubts": ["Some of these results are doubtful; see the notes after them."], "notes_on_the_results": {"doubts": ["Co(CO)3(NO)* has a moment, but r²SCAN+rVV10 would make the whole slab a magnet. So that method ran without spin, and its energy includes rev-vdW-DF2's change with spin, of -3.14 eV.", "Co(CO)3(NO)* has a moment in RPBE that differs from rev-vdW-DF2's by over 2 μB, so that energy may include the slab's own magnetism.", "On PET-MAD 27 of 112 starts of Co(CO)3(NO)* broke up, so it may split as it lands. Its state is only the lowest that stayed whole.", "The top has a moment, but r²SCAN+rVV10 would make the whole slab a magnet. So that method ran without spin, and its energy includes rev-vdW-DF2's change with spin, of -2.67 eV.", "The top has a moment in RPBE that differs from rev-vdW-DF2's by over 2 μB, so that energy may include the slab's own magnetism.", "The layer alone has a moment, but r²SCAN+rVV10 would make the whole slab a magnet. So that method ran without spin, and its energy includes rev-vdW-DF2's change with spin, of -5.00 eV.", "The layer alone has a moment in RPBE that differs from rev-vdW-DF2's by over 2 μB, so that energy may include the slab's own magnetism."]}, "run_times": ["a search for a fragment's layers with the learned potential PET-MAD (85 atoms): 2,120 s on 16 vCPUs (AMD EPYC).", "anneals by molecular dynamics, and relaxations with a learned potential, and not DFT (80 atoms): 112 s on one shared H100.", "relaxations with a learned potential, and not DFT (80 atoms): 1 s on one shared H100.", "rev-vdW-DF2 relaxation of a slab in our DFT code, 5 runs (80 atoms): 163 to 226 s each on 16 vCPUs (AMD EPYC, Intel Xeon).", "rev-vdW-DF2 single point on a slab in our DFT code, with a search for lower electronic states, 6 runs (80 to 89 atoms): 45 to 337 s each on 16 vCPUs (AMD EPYC, Intel Xeon).", "a search for a fragment's poses with the learned potential PET-MAD (89 atoms): 2,089 s on 16 vCPUs (Intel Xeon).", "a search for a step's saddles with the learned potential PET-MAD (89 atoms): 1,060 s on 16 vCPUs (AMD EPYC).", "rev-vdW-DF2 search for a saddle and its ends in our DFT code, with the learned potential PET-MAD choosing the steps (89 atoms): 8,902 s on 16 vCPUs (Intel Xeon).", "r²SCAN+rVV10 single point on a slab in our DFT code, with a search for lower electronic states, 2 runs (80 to 89 atoms): 191 to 201 s each on 16 vCPUs (AMD EPYC, Intel Xeon).", "optB88-vdW single point on a slab in our DFT code, with a search for lower electronic states, 2 runs (80 to 89 atoms): 284 to 712 s each on 16 vCPUs (AMD EPYC, Intel Xeon).", "RPBE single point on a slab in our DFT code, with a search for lower electronic states, 2 runs (80 to 89 atoms): 169 to 200 s each on 16 vCPUs (AMD EPYC).", "rev-vdW-DF2 force constants of an adsorbate by finite differences in our DFT code, 2 runs (89 atoms): 577 to 822 s each on 16 vCPUs (AMD EPYC)."]}